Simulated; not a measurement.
{"fragment": "cod", "formula": "C8H12", "abbreviations": {"cod": "1,5-cyclooctadiene, C8H12"}, "face": "Pt(111)", "about": "Part of a network of reactions for the thermal atomic layer deposition of Pt on itself. The slab was cut from the crystal at rev-vdW-DF2's lattice (a = 3.954 Å), and is 6.8 Å thick, with its lowest 50% of atoms held. In rev-vdW-DF2's tests of this slab with Cl, CO and an adatom, a finer k-mesh than the energies' moved an energy of adsorption by up to 0.02 eV (1.5%), a wider cell (where the site was the same) by 0.03 eV (1.7%), and more held layers by 0.04 eV (2.7%), where the percentages are of those energies' mean size.", "method": "Plane-wave PAW DFT. rev-vdW-DF2 made the structures and vibrations, from starts that learned potentials proposed, and r²SCAN+rVV10, optB88-vdW and RPBE are single points on those structures. optB88-vdW is close kin to rev-vdW-DF2, so their agreement shows little, and RPBE has no dispersion, so it binds large fragments too weakly. A star marks what is adsorbed. Each fragment is alone in its cell on a clean face, where a film that grows is crowded and rough. Energies are electronic, with no zero-point energy unless they say so. The slab is Pt76, with its lowest 38 atoms held, in a cell of 1.29 nm² by 25 Å, with a dipole correction. Its k-mesh is 2×2 shifted for structures and 3×3 shifted for energies, which are extrapolated from a Gaussian smearing of 0.2 eV. Each energy had a search for lower electronic states. rev-vdW-DF2's also tested for a magnet, and the other methods have spin only where it found one. Free molecules and solids were relaxed in rev-vdW-DF2 too, in cells and meshes of their own, and each method has one cutoff for them and the slab. Atoms count as bonded within 1.22 times the sum of their covalent radii plus 0.1 Å, and hollows of different stacking aren't told apart. Wavenumbers are with the slab held still, so by the reduced mass the stretch of a bond to one of its atoms is too low, by up to about half where that atom is much the lighter.", "search": "The learned potential PET-MAD relaxed 112 starts, which were made by docking it at random sites. It then tried 96 changes to the lowest. Another learned potential relaxed 144 more starts. DFT relaxed 4 of the proposed structures.", "known_errors": ["Against 9 binding energies of H, O and small molecules on Ru, Rh and Ir, derived from measurements, the mean absolute error was 0.33 eV (29% of the mean size) in rev-vdW-DF2, 0.49 (43%) in r²SCAN+rVV10, 0.33 (29%) in optB88-vdW and 0.29 (25%) in RPBE. In rev-vdW-DF2, all of them were too strong. RPBE's error is mostly that of NH₃ and two alkanes, which it binds too weakly or not at all. In rev-vdW-DF2, 7 differences between them of over 0.2 eV (0.61 on average) were 25% off, and 100% had the right sign. So rev-vdW-DF2 missed our pass mark (0.2 eV and 25%, with differences under 50% off and 85% right in sign). Trends between faces are barely tested. No measured case had a halogen, a precursor or a large ligand, or was on Mo or a compound.", "A random 75 early fragments were searched again, about three times as hard and from another seed. In rev-vdW-DF2 that found a state over 0.1 eV lower (3% of a mean formation energy) in 6 of them, by at most 0.8 eV. The larger ones among them had had about 50 to 65 starts on PET-MAD, where later ones have 112."], "first_starts_that_became_something_else_on_PET-MAD": {"cyclo[CCH2CH2CHCHCH2CH2CH]* + H*": 14}, "adsorption_energy_eV": {"reaction": "cod(g) → cod*", "rev-vdW-DF2": -2.21, "r²SCAN+rVV10": -2.73, "optB88-vdW": -2.14, "RPBE": -0.17, "range": "2.56 eV, 141% of their mean size (0.59 eV without RPBE)", "signs": "agree"}, "formation_energy_eV": {"reaction": "8 CH4(g) → cod* + 10 H2(g)", "rev-vdW-DF2": 5.98, "r²SCAN+rVV10": 6.48, "optB88-vdW": 5.98, "RPBE": 9.12, "range": "3.14 eV, 46% of their mean size (0.50 eV without RPBE)", "signs": "agree"}, "desorption": {"about": "Whole, by detailed balance with an ideal gas, assuming that every collision sticks with no barrier, on 15 sites a nm². It may react sooner. The adsorbate's atoms vibrate harmonically on a rigid slab, with imaginary modes and those under 50 cm⁻¹ raised to that, which understates the entropy of what is loosely bound.", "°C": [200, 300, 400], "rev-vdW-DF2_zero_point_change_on_adsorbing_eV": 0.0, "free_energy_of_adsorption_at_10_Pa_eV": {"rev-vdW-DF2": [-0.73, -0.42, -0.11], "r²SCAN+rVV10": [-1.25, -0.94, -0.63], "optB88-vdW": [-0.66, -0.35, -0.04]}, "log10_rate_constant_per_s": {"rev-vdW-DF2": [-3.9, 0.2, 3.0], "r²SCAN+rVV10": [-9.4, -4.4, -0.9], "optB88-vdW": [-3.2, 0.8, 3.5], "range": [6.2, 5.2, 4.4]}, "unbound_at_this_structure_or_too_weakly_bound_for_a_rate_in": ["RPBE"]}, "in_rev-vdW-DF2": {"bonded": "C to 1 Pt (×4)", "bonds_to_the_slab_Å": {"C1–Pt(s)": [2.11], "C3–Pt(s)": [2.15], "C11–Pt(s)": [2.1], "C13–Pt(s)": [2.15]}, "own_bonds_Å": {"C1–C3": 1.5, "C3–C5": 1.51, "C5–C8": 1.54, "C8–C11": 1.52, "C11–C13": 1.5, "C13–C15": 1.51, "C1–C18": 1.52, "C15–C18": 1.54}, "bader_charge_e": 0.16, "bader_charges_e": {"C1": -0.05, "C3": -0.04, "C5": 0.05, "C8": 0.04, "C11": -0.05, "C13": -0.04, "C15": 0.05, "C18": 0.04}, "work_function_eV": {"clean": 5.95, "with_it": 4.78}, "d_band_centre_of_the_bonded_atoms_when_clean_eV": -2.18, "largest_move_of_a_slab_atom_Å": 0.28, "wavenumbers_cm-1": "93 117 121 158 191 227 230 288 321 384 417 508 528 583 628 659 748 750 800 801 823 898 927 953 974 987 1019 1020 1052 1130 1150 1167 1187 1207 1236 1239 1260 1277 1289 1304 1333 1339 1353 1360 1398 1403 1416 1428 2838 2854 2862 2866 2879 2881 2920 2921 2930 2933 2967 2969", "poses_and_their_eV_above_it_on_the_structures_mesh": [["C to 1 Pt (×4)", 0.0], ["C to 1 Pt (×4)", 0.02], ["C to 1 Pt (×2)", 0.32]], "structure_Å": "C1 0.00 0.00 2.11; H2 0.71 -0.85 2.10; C3 -1.38 -0.57 2.26; H4 -1.30 -1.64 2.51; C5 -2.31 0.08 3.26; H6 -1.73 0.10 4.21; H7 -3.15 -0.62 3.45; C8 -2.93 1.47 3.04; H9 -3.96 1.34 2.69; H10 -3.02 1.97 4.03; C11 -2.32 2.50 2.10; H12 -3.03 3.35 2.07; C13 -0.94 3.08 2.25; H14 -1.02 4.15 2.48; C15 -0.01 2.44 3.25; H16 -0.59 2.42 4.20; H17 0.82 3.14 3.44; C18 0.61 1.04 3.04; H19 1.64 1.18 2.68; H20 0.71 0.56 4.03; Pt(s) 0.14 0.63 0.10; Pt(s) -2.11 -0.94 0.27; Pt(s) -2.46 1.83 0.11; Pt(s) -0.21 3.40 0.25"}, "run_times": ["a search for a fragment's poses with the learned potential PET-MAD (96 atoms): 947 s on 16 vCPUs (Intel Xeon).", "relaxations with a learned potential, and not DFT (96 atoms): 23 s on one shared H100.", "rev-vdW-DF2 relaxation of a slab, 5 runs (76 to 96 atoms): 85 to 233 s each on 16 vCPUs (AMD EPYC, Intel Xeon).", "rev-vdW-DF2 single point on a slab, with a search for lower electronic states, 3 runs (76 to 96 atoms): 26 to 529 s each on 16 vCPUs (AMD EPYC).", "r²SCAN+rVV10 single point on a slab, with a search for lower electronic states, 2 runs (76 to 96 atoms): 201 to 577 s each on 16 vCPUs (AMD EPYC, Intel Xeon).", "optB88-vdW single point on a slab, with a search for lower electronic states, 2 runs (76 to 96 atoms): 103 to 106 s each on 16 vCPUs (AMD EPYC).", "RPBE single point on a slab, with a search for lower electronic states, 2 runs (76 to 96 atoms): 56 to 88 s each on 16 vCPUs (AMD EPYC, Intel Xeon).", "rev-vdW-DF2 force constants of an adsorbate by finite differences in the DFT code, 4 runs (96 atoms): 739 to 2,478 s each on 16 vCPUs (AMD EPYC, Intel Xeon)."]}